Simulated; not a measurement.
{"formula": "C8H9NO6", "space_group": "Pc", "property": "orbital make-up of the electronic states", "method": {"name": "r²SCAN+rVV10, with Löwdin's projections of the states", "program": "our DFT code", "known_error": "In our tests on 61 crystals, our DFT code and VASP agreed within 0.05 eV on a centre and 1 point on a share nine times in ten, but another choice of orbitals often changes a share by 10 to 60% of itself, and typically moves a centre by 0.1 eV, or by 0.3 for an early metal's d and 0.7 for a metal's p."}, "notes": ["Our DFT code projects the states on free atoms' orbitals, made orthogonal by Löwdin's method, and our own script averages over energy, so counts and shares are approximate.", "A shell's centre is the mean energy of the middle 80% of its filled states, over all its element's atoms, and its marks are the means around their 10% and 90% points. Its count includes its share of the bonds, so a formally empty shell has one too.", "Energies are from the valence-band top, and states are counted down to −12 eV. A shell may have gaps between its marks, so its centre is a mean and needn't be a level. Weight in a distant band can pull a mark far out, and the centre too.", "The shares of the highest filled and the lowest empty state are means over any states that are degenerate with them. Those within 0.3 eV can differ, since a flatter band nearby can outweigh that state.", "The rest of the states lies in shells that aren't named, such as most elements' outer s, or in no orbital, as between the atoms.", "The remaining notes are on the crystal's structure and ground state.", "In a crystal of molecules, the gap in r²SCAN+rVV10 was typically 35 to 45% narrower than by G₀W₀ in our tests."], "caution": "Some of these results are doubtful; see the notes after them.", "structure": {"cell": {"a": 5.689, "b": 5.157, "c": 15.403, "beta": 95.73}, "sites": [["C", "2a", 0, 0.0064, 0], ["C", "2a", 0.0631, 0.2896, 0.3847], ["C", "2a", 0.1311, 0.065, 0.4319], ["C", "2a", 0.2485, 0.373, 0.6751], ["C", "2a", 0.4978, 0.3075, 0.7149], ["C", "2a", 0.5329, 0.012, 0.7162], ["C", "2a", 0.7439, 0.3515, 0.473], ["C", "2a", 0.8704, 0.4315, 0.4059], ["H", "2a", 0.0435, 0.1743, 0.0409], ["H", "2a", 0.1629, 0.3518, 0.3323], ["H", "2a", 0.3794, 0.0142, 0.8609], ["H", "2a", 0.5101, 0.3777, 0.7823], ["H", "2a", 0.592, 0.4513, 0.494], ["H", "2a", 0.6394, 0.3852, 0.1613], ["H", "2a", 0.7225, 0.077, 0.5691], ["H", "2a", 0.8204, 0.3926, 0.8705], ["H", "2a", 0.9235, 0.3451, 0.6979], ["O", "2a", 0.087, 0.2889, 0.7241], ["O", "2a", 0.2098, 0.4908, 0.607], ["O", "2a", 0.3144, 0.0809, 0.9156], ["O", "2a", 0.4716, 0.1142, 0.2793], ["O", "2a", 0.621, 0.0851, 0.1516], ["O", "2a", 0.6665, 0.4211, 0.6668], ["N", "2a", 0.8138, 0.1365, 0.5169]], "relaxed_in": "r²SCAN+rVV10", "starting_structure": "a measured one from the Crystallography Open Database"}, "values": {"filled_shells": {"C 2p": {"electrons_per_atom": 2.5, "centre_eV": -5.4, "lower_mark_eV": -9.7, "upper_mark_eV": -1.2}, "H 1s": {"electrons_per_atom": 0.6, "centre_eV": -6.6, "lower_mark_eV": -10.4, "upper_mark_eV": -3.0}, "O 2p": {"electrons_per_atom": 4.7, "centre_eV": -3.68, "lower_mark_eV": -8.1, "upper_mark_eV": -0.8}, "N 2p": {"electrons_per_atom": 3.5, "centre_eV": -6.64, "lower_mark_eV": -11.0, "upper_mark_eV": -2.8}}, "shares_within_0.3_eV_of_the_valence_band_top_percent": {"C 2p": 63, "O 2p": 35, "N 2p": 1, "the rest": 1}, "shares_within_0.3_eV_of_the_conduction_band_bottom_percent": {"C 2p": 73, "N 2p": 22, "O 2p": 1, "the rest": 4}, "shares_of_the_highest_filled_state_percent": {"C 2p": 64, "O 2p": 34, "N 2p": 1, "the rest": 1}, "shares_of_the_lowest_empty_state_percent": {"C 2p": 73, "N 2p": 22, "the rest": 4}}, "ground_state": {"method": "r²SCAN+rVV10", "program": "our DFT code", "energy_above_hull_meV_per_atom": 186, "magnetic_order": "none"}, "notes_on_the_results": {"notes": ["What a shell has below the lowest energy that is counted, as in the 2s bands of N, O and F, is left out, so its count can be short. That limit may run through a band here, so the marks and centres of H 1s and N 2p may depend on it.", "The remaining notes are on the crystal's structure and ground state.", "Its volume ends 8% smaller than in the measured structure from which it began. The calculation leaves out thermal and zero-point expansion."]}, "run_times": {"this_property": ["Our DFT code, r²SCAN+rVV10 single point with density of states (48 atoms, 75 k-points, 440-point k-mesh for the density of states): 4.5 min on 16 vCPUs (Intel Xeon)."]}}